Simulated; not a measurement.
{"formula": "Sm2O3", "space_group": "C2/m", "property": "a U for most anions' p and metals' d shells, and the gap", "method": {"name": "ACBN0, starting from the crystal as relaxed in r²SCAN", "program": "Octopus 16.4; Quantum ESPRESSO 7.5", "run_in": "PBEsol+U by ACBN0", "as_run": ["Octopus calculated a U, less its J, for each shell below, from its own orbitals and occupations by ACBN0, self-consistently in PBEsol, without spin or spin–orbit coupling and with no atom moved."], "by_quantity": ["band gap: PBEsol with ACBN0's U's"], "in_general": "ACBN0 gives most anions' p shells and most metals' filled or filling d shells a U, from their Hartree–Fock energy, self-consistently in PBEsol without spin–orbit coupling. Its orbitals aren't orthogonalised, which can change gaps by 1 eV. A magnet starts from its ground state's order, and its orbitals' states aren't searched. On 67 crystals, four magnetic, our tests missed measured gaps by 0.5 eV on average, and by up to 2.4. Octopus calculates the U's and the bands, and Quantum ESPRESSO checks the gap with the same U's. Our own scripts read the gaps from them.", "caveats": ["Our PAW files hold the 4f electrons of Sm in the core, as those of a trivalent ion, so its 4f moments and levels are left out unless a method treats that shell by name."]}, "notes": ["Octopus calculated a U, less its J, for each shell below, from its own orbitals and occupations by ACBN0, self-consistently in PBEsol, without spin or spin–orbit coupling and with no atom moved.", "The band edges were sought on the k-mesh, and at the ground state's own edges and nearest valleys.", "The 4f electrons of Sm are held in the core, so their levels are left out of the gap.", "The pseudopotential of Sm was made with PBE."], "structure": {"cell": {"a": 14.233, "b": 3.614, "c": 8.856, "beta": 99.92}, "sites": [["Sm", "4i", 0.1348, 0, 0.4879], ["Sm", "4i", 0.1904, 0, 0.1377], ["Sm", "4i", 0.4663, 0, 0.188], ["O", "2a", 0, 0, 0], ["O", "4i", 0.027, 0, 0.6558], ["O", "4i", 0.2963, 0, 0.3744], ["O", "4i", 0.3248, 0, 0.0279], ["O", "4i", 0.3712, 0, 0.7155]], "relaxed_in": "r²SCAN", "starting_structure": "a measured one from the Crystallography Open Database"}, "values": {"band_gap_by_ACBN0_in_eV": 5.73, "mean_U_of_the_most_electronegative_anion's_p_shell_by_ACBN0_in_eV": 7.9}, "notes_on_the_results": {"notes": ["Hubbard U: O1 2p 8.33, O2 2p 7.73, O3 2p 7.88, O4 2p 7.65 and O5 2p 8.02 eV. No other shell gets one. A state counts towards a U by its share on that shell, so the U is smaller, often by half, where the shell's band mixes with another.", "Band gap: those U's give 5.73 eV (Quantum ESPRESSO, which checks it, gives 5.75 eV). It is indirect, and the least direct one is 5.82 eV. In plain PBEsol, on the same structure, the gap is 3.72 eV."]}, "run_times": {"this_calculation": ["Octopus, PBEsol ACBN0 self-consistent DFT+U ground state with a second run without U (15 atoms, 16 k-points, 56×22×44 real-space grid): 16 min on 16 vCPUs (Intel Xeon)."]}}